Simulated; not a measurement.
{"formula": "BaSrO2", "space_group": "R-3m", "property": "point defect", "of": {"defect": "interstitial Sr"}, "method": {"name": "HSE06 supercell at one k-point, with the atoms held where r²SCAN left them after a search in PBEsol, and corrected for its size", "program": "VASP 6.6.1, with our DFT code for the band gap and the permittivities, and pydefect 0.10.1 for the correction", "known_error": "This sort of defect wasn't checked systematically, but donors' levels deeper than 0.1 eV were 0.3 eV from measured ones on average, and anion vacancies' 0.5 eV."}, "notes": ["Charges from +2 to 0 were calculated, in a supercell of 48 atoms whose images lie 10.0 Å apart. There, at one mean-value k-point, away from Γ, VASP relaxed six defect structures with PBEsol, and then, with r²SCAN, the best at each charge that the defect held. A relaxation stops, often at its first step in the second functional, once it is predicted to gain under 4 meV more in the first or 8 meV in the second, and that gain is counted. One that runs out of steps may have up to 50 meV left. The size correction (after Kumagai and Oba) uses a static permittivity of 28 to 29 by axis.", "Only its likeliest places were calculated, so a lower one may have been missed. Only the nearest neighbours are listed, so longer bonds may be left out.", "The remaining notes are on the crystal's structure and ground state.", "The gap in r²SCAN is typically 20 to 30% too narrow, by our tests."], "caution": "Some of these results are doubtful; see the notes after them.", "values": {"host_band_gap_eV": 4.0, "stable_charges": [2, 1, 0], "further_charges_may_be_stable": true, "transition_levels": [{"charges": "+2/+1", "above_valence_band_eV": 3.97, "below_conduction_band_eV": 0.03, "kind": "shallow donor"}, {"charges": "+1/0", "above_valence_band_eV": 4.0, "below_conduction_band_eV": 0.0, "kind": "shallow donor"}]}, "structure": {"cell": {"a": 3.775, "c": 18.621}, "sites": [["Ba", "3a", 0, 0, 0], ["Sr", "3b", 0, 0, 0.5], ["O", "6c", 0, 0, 0.2448]], "relaxed_in": "r²SCAN", "starting_structure": "a calculated one from the Materials Project"}, "ground_state": {"method": "r²SCAN", "program": "our DFT code", "energy_above_hull_meV_per_atom": 23, "magnetic_order": "none"}, "notes_on_the_results": {"notes": ["VASP then ran HSE06 on two of the defect's structures and on the perfect cell, with the atoms held. Those are the states that were stable in r²SCAN or might become so, and the hybrid hasn't tested any other charge. The valence-band top is the perfect cell's highest level, moved by r²SCAN's step from its k-point to the true top, and the gap of 4.0 eV is HSE06's by our DFT code.", "As the Fermi level rises through the gap, the defect's charge goes from +2 to +1, then 0. (+2/+1) is shallow: no deeper state of its electron was found, and a hydrogen-like model with a calculated band mass of 0.5 free-electron masses binds it by roughly 0.033 eV. (+1/0) is shallow: no deeper state of its electron was found, and a hydrogen-like model with a calculated band mass of 0.5 free-electron masses binds it by under 0.01 eV. No negative state was found to be stable in the gap.", "Counting from the valence-band top, the study from r²SCAN's energies, in the same gap, has (+2/+1) shallow, about 0.033 eV from the conduction-band bottom by a hydrogen-like model; (+1/0) shallow, under 0.01 eV from the conduction-band bottom by a hydrogen-like model.", "At a charge of +2, it has 4 O at 2.30 Å.", "In HSE06 some of the charge is in a band at a charge of +1, so that state is left out.", "No run was made at a negative charge, since the search stops where PBEsol shows no level of the defect's own for more electrons, so such a state isn't ruled out.", "These further numbers aren't settled. A state at a charge of +1 isn't counted, since some of the charge is in a band. If it is counted, then by HSE06's own states, at +2 and +1, (+2/+1) lies 0.18 eV below the conduction-band bottom. The energy of so spread an electron depends on the cell. At its one k-point, the perfect crystal's lowest empty level lies 0.33 eV above the conduction-band bottom, and the electron gains up to 0.14 eV by exchange with itself.", "A shallow level's depth isn't the hybrid's own, since the model takes its mass and permittivity from the study in r²SCAN. HSE06 often makes so wide a gap too narrow, by a few tenths of an eV or, in the widest, by over 2 eV, so levels may lie further from one edge or both than is given, and one just inside the true gap may be missed.", "The remaining notes are on the crystal's structure and ground state.", "Learned potentials relaxed some other structures of this formula and put them higher, and DFT didn't calculate them, so one may still be lower."]}, "run_times": {"this_property": ["Our DFT code, r²SCAN single point (4 atoms, 108 k-points): 3 s on 4 vCPUs (Intel Xeon 6975P-C).", "Our DFT code, HSE06 single point (4 atoms, 64 k-points): 4 s on 16 vCPUs (AMD EPYC).", "Our DFT code, r²SCAN single point with band energies (4 atoms, 256 k-points, bands at 4 k-points): 4 s on 4 vCPUs (AMD EPYC 9R45).", "Our DFT code, r²SCAN DFPT Γ-point phonons, permittivity and Born charges with their ground state (4 atoms, 108 k-points, further k-points of its own for the field's response): 30 s on 4 vCPUs (Intel Xeon Platinum 8259CL).", "pydefect, finite-size charge corrections, 7 runs: 2 to 4 s each on 4 vCPUs, summing to 20 s.", "Its runs, timed or not, include those on the perfect crystal, and the semilocal search for the defect's structures."]}}